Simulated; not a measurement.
{"formula": "Ca2AuIn3", "space_group": "Pmm2", "property": "Bader charges", "method": {"name": "r²SCAN, with Bader's analysis of the density", "program": "our DFT code", "known_error": "In our tests on over 100 crystals, our DFT code's and VASP's mean charges of an element differed by 0.01 e in the median, and by about 0.3 e at most, in perchlorates, where our DFT code's match a calculation with all the electrons."}, "notes": ["Sites are numbered by element in the order of the structure's list, and are given only where an element's atoms differ by 0.05 e or more.", "A Bader charge is not an oxidation state: in a salt it's usually smaller, and in an alloy it also counts how the atoms share the space.", "Our own script averages the atoms' charges, and gives any maximum of the density on a bond between two like atoms of a non-metal or metalloid to those atoms.", "Electrons between the atoms, as in an electride, count as an atom's unless the density has a maximum there.", "The values leave out spin–orbit coupling."], "structure": {"cell": {"a": 3.719, "b": 4.861, "c": 8.476}, "sites": [["Ca", "1a", 0, 0, 0], ["Ca", "1b", 0, 0.5, 0.4628], ["Au", "1c", 0.5, 0, 0.3086], ["In", "1c", 0.5, 0, 0.6346], ["In", "1d", 0.5, 0.5, 0.1523], ["In", "1d", 0.5, 0.5, 0.8136]], "relaxed_in": "r²SCAN", "starting_structure": "a calculated one from the Alexandria database"}, "values": {"mean_charges_e": {"Ca": 1.38, "Au": -1.25, "In": -0.5}, "charges_of_unlike_sites_e": {"In1": -0.45, "In2": -0.4, "In3": -0.67}, "mean_basin_volumes_Å3": {"Ca": 14.9, "Au": 31.3, "In": 30.7}}, "ground_state": {"method": "r²SCAN", "program": "our DFT code", "energy_above_hull_meV_per_atom": 44, "magnetic_order": "none"}, "run_times": {"this_property": ["Our DFT code, r²SCAN single point with Bader charges (6 atoms, 540 k-points): 39 s on 4 vCPUs (Intel Xeon)."]}}